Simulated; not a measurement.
{"formula": "HfFe4B4", "space_group": "P4_2/nmc", "property": "relaxed structure and formation energy", "method": {"name": "r²SCAN", "program": "dft", "known_error": "On magnetic metals in our tests, it missed measured formation enthalpies by 0.08 eV per atom and volumes by 2% on average. Its competing phases and elements may have used any of our builds. Put on one zero, their energies agreed within 0.13 meV per atom in nine of ten, but about one magnetic run in fifty ended in another state."}, "notes": ["A learned potential took the relaxation's first steps, and DFT finished it. No distortion of lower symmetry was looked for, except any that an order of spins or orbitals brings, so the crystal may be unstable against one.", "The values with spin–orbit coupling rest on a further run, with no atom moved and the spins started along c. All the others leave it out.", "The hull is built from a list of measured and predicted phases of these elements, in the same method. Most of those were relaxed by a learned potential and then loosely by DFT, which in a few left the potential's cell as it was.", "In our tests the cohesive energies of 22 transition metals missed by 0.4 eV per atom on average, and a compound carries its elements' errors in proportion.", "The states at the Fermi level are averaged over about 0.1 eV.", "The formation energy is relative to hcp Hf, ferromagnetic bcc Fe and α-rhombohedral B.", "Our list of phases has no other structure of this formula, so none was compared.", "r²SCAN puts the magnetic metals Cr, Fe and Co too low in energy beside many of their compounds, so one that has been made can seem unstable, most of all where that element is among its competing phases. In our tests, the formation energies of CoSb, Co₂P, Zr₂Co, HfCo₂, FeGe, FeSi and Cr₃Si lay about 0.1 to 0.2 eV per atom above measured ones, but those of Pt's alloys with Cr or Fe (CrPt₃, FePt, FePt₃ and Fe₃Pt) lay about as far below."], "caution": "Some of these results are doubtful; see the notes after them.", "values": {"formation_energy_eV_per_atom": -0.288, "energy_above_hull_meV_per_atom": 230, "cohesive_energy_eV_per_atom": 5.82, "band_gap_eV": 0.0, "states_at_fermi_level_per_eV_per_atom": 0.29, "unenhanced_sommerfeld_coefficient_mJ_per_K2_per_mol_of_atoms": 0.69, "density_g_per_cm3": 8.9, "volume_Å3_per_atom": 9.23, "magnetic_order": "antiferromagnetic", "kind_of_order_is_decided_in_this_method": true, "net_moment_μB_per_formula_unit": 0.0, "formation_energy_with_spin_orbit_eV_per_atom": -0.288, "band_gap_with_spin_orbit_eV": 0.0, "states_at_fermi_level_with_spin_orbit_per_eV_per_atom": 0.3, "dimensions_of_bonding": 3, "is_polar": false, "nearest_neighbours_Å": {"B–B": 1.74, "Fe–B": 2.01, "Hf–Fe": 2.75}, "neighbours": {"Hf": "12 Fe (4 at 2.75 and 8 at 2.93 Å) and 12 B (4 at 2.82 and 8 at 2.83 Å)", "Fe": "5 B (2 at 2.01, 1 at 2.03 and 2 at 2.08 Å), 6 Fe (4 at 2.41 to 2.54 and 2 at 2.92 Å) and 3 Hf (1 at 2.75 and 2 at 2.93 Å)", "B": "1 B at 1.74 Å, 5 Fe (2 at 2.01, 1 at 2.03 and 2 at 2.08 Å) and 3 Hf (1 at 2.82 and 2 at 2.83 Å)"}, "lowest_mixture_of_other_formulas": [{"formula": "Fe2B", "space_group": "I4/mcm", "share_of_atoms": 0.667, "formation_energy_eV_per_atom": -0.243, "structure_is_from": "the Materials Project"}, {"formula": "HfB2", "space_group": "P6/mmm", "share_of_atoms": 0.333, "formation_energy_eV_per_atom": -1.07, "structure_is_from": "the Materials Project"}], "energy_above_that_mixture_meV_per_atom": 230}, "structure": {"origin_choice": 2, "cell": {"a": 4.948, "c": 6.785}, "sites": [["Hf", "2a", 0.75, 0.25, 0.75], ["Fe", "8g", 0.25, 0.5062, 0.6142], ["B", "8g", 0.25, 0.0738, 0.9075]], "relaxed_in": "r²SCAN", "before_relaxation": {"source": "a guess, made by putting other elements into a known structure and scaling its cell", "space_group": "P4_2/nmc", "origin_choice": 2, "cell": {"a": 4.931, "c": 6.871}, "sites": [["Hf", "2a", 0.75, 0.25, 0.75], ["Fe", "8g", 0.25, 0.5003, 0.611], ["B", "8g", 0.25, 0.0742, 0.9075]]}}, "notes_on_the_results": {"notes": ["DFT often gives a metal weak moments that the real one lacks, so this one's may not be real.", "It has no gap, as the valence and conduction bands overlap, by at least 0.28 eV.", "With spin–orbit coupling it has no gap, as the valence and conduction bands overlap by at least 0.28 eV. Without it there is none, as they overlap by at least 0.28 eV. The two overlaps come from different k-points, so a change in them needn't all be the coupling's."]}, "run_times": {"relaxation_and_ground_state": ["The learned potential PET-OMat, first guess at the structure, which DFT may not use (18 atoms): 9 s on 4 vCPUs (AMD EPYC).", "r²SCAN single point, 8 runs (18 atoms): from 11 s (200 k-points, light settings) to 39 s (192 k-points, spin-polarised, light settings) on 4 vCPUs (AMD EPYC), summing to 3.0 min.", "r²SCAN single point, 36 runs (spin-polarised): from 6 s (18 atoms, 245 k-points, light settings) to 75 s (18 atoms, 192 k-points, light settings) on 16 vCPUs, summing to 18 min.", "r²SCAN relaxation, 5 runs (18 atoms): from 13 s (256 k-points, 6 steps) to 43 s (490 k-points, spin-polarised, 8 steps) on 16 vCPUs, summing to 2.0 min.", "r²SCAN single point with band energies, 3 runs (18 atoms, 500 k-points, spin-polarised): from 25 s (bands at 15 k-points) to 99 s (bands at 337 k-points) on 16 vCPUs, summing to 2.6 min.", "r²SCAN single point with density of states (18 atoms, 108 k-points, 864-point k-mesh for the density of states, spin-polarised): 42 s on 16 vCPUs (Intel Xeon).", "r²SCAN+SOC single point with density of states (18 atoms, 108 k-points, 864-point k-mesh for the density of states): 58 s on 16 vCPUs (AMD EPYC).", "r²SCAN+SOC single point with band energies (18 atoms, 108 k-points, bands at 18 k-points): 32 s on 16 vCPUs (AMD EPYC).", "Together these used 6.7 vCPU-hours."]}}